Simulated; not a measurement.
{"what": "Modifying a surface, as before an etch: added S, on bare Pd(111)", "coverage": "3 S atoms in the cell, which is 3.8 per nm², or 1/4 for each (1×1) cell of the unreconstructed face", "series": "The coverage changes, through 1, 3, 4, 6, 9 and 12 in the cell.", "method": "Plane-wave PAW DFT in our DFT code, with a smooth cutoff centred on 570 eV, a shifted 4×4 mesh, a dipole correction, and Gaussian smearing of 0.2 eV, extrapolated to zero. Slabs and gases were relaxed in r²SCAN+rVV10. RPBE and rev-vdW-DF2 are single points on the r²SCAN+rVV10 structures and lattice, and of those only rev-vdW-DF2 has dispersion. The cell keeps the untreated lattice, so a modified layer can be strained. Energies have no zero-point, thermal or spin–orbit terms, and none is a barrier. Each slab's energy had a search for lower electronic states, spin-polarised ones included. Each gas is the lowest of a few shapes, in each functional's own lowest spin, which needn't be the measured ground state.", "starting_surface": "Pd₆₀, over 78.6 Å². The slab was cut from the bulk crystal, with 5 atomic layers. The lowest 2 are held at the bulk's places.", "search": "Basin hopping with short anneals, on the learned potentials PET-MAD-XS and PET-MAD-S (1.6), which have no spin, tried 7,841 structures, with the added atoms on the surface, in its bonds and beneath it. The lowest structures with other added elements were also tried here, first on a learned potential. The surface's own atoms could move, but none was added or lost. A structure didn't count if a molecule had come off, if two like added atoms had bonded, if one lay among the held atoms, or if it stood over 6 Å above the starting top. DFT calculated 16 of them and relaxed 3, with PET-MAD-S choosing the optimiser's steps. The lowest in this cell needn't be the real surface's form, nor one that it can reach.", "known_errors": "This kind's check against measurements passed for structures, and missed for energies and levels. In r²SCAN+rVV10, 25 bond lengths of adatoms on metals, Si and Ge were off by a mean 1.3% (0.03 Å), and the commonest site was right in all 30 layers, though for I on Ni(100) the lowest structure was a rebuilt one, and not the measured overlayer. It overbound H, O, Cl and I on metals by a mean 12% of the bond to the free atom (0.41 eV in 14 cases, against a mark of 8%), and by 28% in the four with a halogen. On those 14, rev-vdW-DF2 erred by 12% and RPBE by 5%. They take the lowest calculated coverage, which can be below the measured one. In r²SCAN+rVV10, eight changes of a work function, ionisation energy or electron affinity were off by a mean 38% (0.51 eV, against a mark of 25%), and 11 of 12 measured signs were right. The largest error was 87% (2.6 eV), for O on diamond, where the search found a rebuilt layer that the real surface needn't have. Against nine measured enthalpies of reactions among main-group gases, the bare electronic energies were off by a mean 2% (0.16 eV) in r²SCAN+rVV10, 8% in RPBE, 5% in rev-vdW-DF2 and 2% in HSE06. Against four of tungsten's fluorides, which also lack spin–orbit coupling, r²SCAN+rVV10 overbound by a mean 7% (0.9 eV). Removal energies haven't been checked against measurements, and aren't etch rates. They can jump by several eV between coverages, with how well the hole heals. Of about 1,600 whose remaining atoms another calculation also reached, a fifth were over 10% lower with the rest in its lowest known form. RPBE's removal energies can be far below the others'. In one test each on Si, TiN and HfO₂, relaxing the slabs in RPBE at its own volume raised them by 1, 5 and 19% (up to 0.65 eV), which closed under a fifth of that difference. A second search, twice as hard and from another seed, ended over 0.05 eV a cell above or below the first in 3 of 78 plain overlayers, and in 33 of 76 rebuilt layers. Those 33 differed by a median 3% of the mean reaction energy (0.04 eV), and four by over 10%. On the same structures and one k-point, VASP differed from our DFT code by a mean 0.7% in both 173 reaction energies (0.01 eV) and 100 removal energies (0.03 eV).", "doubts": ["Some of these results are doubtful; see the notes after them."], "lowest_structure_in_r²SCAN+rVV10": "The added atoms lie on the surface, and break none of its back bonds.", "reaction_energies_eV (negative is downhill)": [{"reaction": "1/2 S₂(g) → S(surface)", "mean_from_the_starting_surface": {"r²SCAN+rVV10": -2.6, "RPBE": -1.91, "rev-vdW-DF2": -2.53}, "methods_on_its_sign": "they agree", "mean_from_1_to_3_in_the_cell": {"r²SCAN+rVV10": -2.56, "RPBE": -1.86, "rev-vdW-DF2": -2.49}}, {"reaction": "S(g) → S(surface)", "mean_from_the_starting_surface": {"r²SCAN+rVV10": -5.02, "RPBE": -4.25, "rev-vdW-DF2": -4.99}, "methods_on_its_sign": "they agree"}, {"reaction": "H₂S(g) → S(surface) + H₂(g)", "mean_from_the_starting_surface": {"r²SCAN+rVV10": -1.78, "RPBE": -1.14, "rev-vdW-DF2": -1.76}, "methods_on_its_sign": "they agree"}], "taking_off_an_atom": {"about": "The energy to take one atom of the surface into the gas, alone or with ligands from within 5 Å. PET-MAD-S ranked up to 12 unlike atoms that have enough within that reach, mostly with only their own and the nearest others, and DFT relaxed what the easiest of those left behind. That had no further search, so each value is an upper bound on its reaction's energy in this cell. A lone atom was taken from a modified site. Bonds and moves are net changes, since a like atom can drop into the hole. Only these products were tried.", "from_this_surface": [{"leaves_as": "Pd(g)", "its_unpaired_electrons_in_r²SCAN+rVV10": 0, "energy_eV": {"r²SCAN+rVV10": 5.28, "RPBE": 3.83, "rev-vdW-DF2": 4.82}, "methods_on_the_sign": "they agree", "bonds_cut": {"Pd–Pd": 9, "Pd–S": 1}, "net_bonds_gained_by_the_rest": {"Pd–S": 3}, "atoms_tried": 1, "largest_move_of_the_rest_Å": 2.16, "doubts": ["Some of these results are doubtful; see the notes after them."], "notes_on_the_results": {"doubts": ["It's magnetic in r²SCAN+rVV10 (17.5 μB over all atoms) but hardly or not at all in RPBE, so that may be r²SCAN's known excess of magnetism.", "In r²SCAN+rVV10 the program warned of: unconfirmed state.", "In RPBE the program warned of: unconfirmed state.", "In rev-vdW-DF2 the program warned of: unconfirmed state."]}}], "from_the_starting_surface": [{"leaves_as": "Pd(g)", "its_unpaired_electrons_in_r²SCAN+rVV10": 0, "energy_eV": {"r²SCAN+rVV10": 5.48, "RPBE": 3.9, "rev-vdW-DF2": 4.99}, "methods_on_the_sign": "they agree", "bonds_cut": {"Pd–Pd": 9}, "atoms_tried": 1, "largest_move_of_the_rest_Å": 0.06, "doubts": ["Some of these results are doubtful; see the notes after them."], "notes_on_the_results": {"doubts": ["It's magnetic in r²SCAN+rVV10 (23.8 μB over all atoms) but hardly or not at all in RPBE, so that may be r²SCAN's known excess of magnetism.", "In r²SCAN+rVV10 the program warned of: unconfirmed state.", "In RPBE the program warned of: unconfirmed state.", "In rev-vdW-DF2 the program warned of: unconfirmed state."]}}]}, "the_modified_layer": {"about": "All in r²SCAN+rVV10, as means over each group. For the surface's own atoms, two numbers are the values before and after the modification. Bonds are judged by distance. A back bond joins two of the starting surface's atoms, other than H and terminal groups, and counts as broken once it's 25% longer or another atom has gone into it. ICOHP (more negative for a stronger covalent bond, and not a bond energy) and the bond order ICOBI come from our DFT code's own, still provisional projection, and compare only between bonds of the same elements. Bader's charges are left out where their basins are in doubt. Löwdin's depend on the projection, and show only trends.", "added_atoms": [{"atoms": "3 S, bonded to 3 Pd, in an fcc hollow", "height_over_those_Å": 1.53, "Bader_charge_e": -0.21, "Löwdin_charge_e": -0.15, "S–Pd": {"length_Å": 2.237, "ICOHP_eV": -3.16, "ICOBI": 0.51}}], "lowest_and_highest_added_atom_over_the_starting_top_Å": [1.57, 1.57], "mean_distance_to_the_nearest_like_added_atom_Å": {"S": 5.5}, "the_surface's_atoms": [{"atoms": "9 Pd, bonded to 1 S of the added atoms", "rise_Å": 0.04, "Bader_charge_e": [-0.04, 0.08], "change_of_Löwdin_charge_e": 0.14, "size_of_the_Hirshfeld_moment_μB": [0.35, 0.05], "back_bonds_an_atom": {"before": 9.0, "kept": 9.0}, "kept_back_bonds": {"to": "Pd", "length_Å": [2.754, 2.759], "ICOHP_eV": [-0.91, -0.83], "ICOBI": [0.171, 0.146]}}], "broken_back_bonds_in_the_cell": 0, "the_cell's_net_and_summed_absolute_moments_μB": {"before": [24.22, 24.2], "after": [18.34, 18.3], "note": "9.3 of that last sum lies on the held atoms at the slab's back, and not in the modified layer."}}, "levels_eV": {"work_function_before_and_after": {"r²SCAN+rVV10": [5.26, 5.41], "RPBE": [5.03, 5.12], "rev-vdW-DF2": [5.5, 5.44]}, "its_change": {"r²SCAN+rVV10": 0.15, "RPBE": 0.1, "rev-vdW-DF2": -0.06}}, "other_structures": {"others_that_r²SCAN+rVV10_relaxed_to_within_0.01_to_0.2_eV_a_cell": 1, "some_with_other_sites_or_bonds (which needn't be the next lowest)": [{"r²SCAN+rVV10_energy_above_this_one_eV_a_cell": 0.28, "added_atoms": "3 S bonded to 3 Pd. Broken bonds of the surface's own: 12. New ones: 12."}]}, "structure": {"about": "Relaxed in r²SCAN+rVV10, in Cartesian Å, and without its 36 deepest atoms.", "cell": [[9.529, 0.0, 0.0], [-4.765, 8.253, 0.0], [0.0, 0.0, 28.0]], "added": ["S -2.38 6.88 12.55", "S 2.38 4.13 12.55", "S 7.15 1.38 12.55"], "others": ["Pd 1.57 0.04 11.02", "Pd 6.33 2.79 11.02", "Pd -0.75 6.88 11.02", "Pd 1.57 5.54 11.02", "Pd -0.75 1.38 11.02", "Pd 6.33 5.47 11.02", "Pd 1.57 8.22 11.02", "Pd 1.57 2.72 11.02", "Pd 4.01 4.13 11.02", "Pd 3.97 6.88 11.00", "Pd -0.79 4.13 11.00", "Pd 3.97 1.38 11.00", "Pd 0.79 1.38 8.78", "Pd 5.56 4.13 8.78", "Pd 0.79 6.88 8.78", "Pd 3.18 8.25 8.73", "Pd 5.56 6.88 8.73", "Pd -1.59 5.50 8.73", "Pd 3.18 2.75 8.73", "Pd 5.56 1.38 8.73", "Pd 0.79 4.13 8.73", "Pd -1.59 2.75 8.73", "Pd 3.18 0.00 8.73", "Pd 3.18 5.51 8.73"]}, "notes_on_the_results": {"doubts": ["It's magnetic in r²SCAN+rVV10 (18.3 μB over all atoms) but hardly or not at all in RPBE, so that may be r²SCAN's known excess of magnetism.", "In r²SCAN+rVV10 the program warned of: unconfirmed state.", "In RPBE the program warned of: unconfirmed state.", "In rev-vdW-DF2 the program warned of: unconfirmed state.", "Of the starting surface: It's magnetic in r²SCAN+rVV10 (24.2 μB over all atoms) but hardly or not at all in RPBE, so that may be r²SCAN's known excess of magnetism."]}, "run_times": ["r²SCAN+rVV10 relaxation of the starting surface in our DFT code, with other functionals' single points (60 atoms): 1,795 s on 16 vCPUs (AMD EPYC).", "r²SCAN+rVV10 relaxations of a gas in our DFT code, with other functionals' single points, 5 runs (1 to 3 atoms): 29 to 671 s each on 8 vCPUs (AMD EPYC).", "relaxations with the treatment undone, on the learned potential PET-MAD-S (1.6): 21 s on 32 vCPUs (AMD EPYC 9755).", "r²SCAN+rVV10 relaxations of the surfaces that products leave behind, in our DFT code, with other functionals' single points, 2 runs (59 to 62 atoms): 1,076 to 1,981 s each on 32 vCPUs (AMD EPYC, AMD EPYC 9755).", "basin hopping on the learned potentials PET-MAD-XS and PET-MAD-S (1.6), 2 runs (63 atoms): 523 to 553 s each on 16 vCPUs (Intel Xeon).", "r²SCAN+rVV10 relaxations of a coverage's candidates in our DFT code, with other functionals' single points (63 atoms): 5,734 s on 32 vCPUs (Intel Xeon 6975P-C).", "relaxations with a learned potential, and not DFT (63 atoms): 1 s on one shared H100."]}